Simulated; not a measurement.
{"formula": "CsBe2GaCl6", "space_group": "C2/c", "property": "Bader charges", "method": {"name": "r²SCAN+rVV10, with Bader's analysis of the density", "program": "our DFT code", "known_error": "In our tests on over 100 crystals, our DFT code's and VASP's mean charges of an element differed by 0.01 e in the median, and by about 0.3 e at most, in perchlorates, where our DFT code's match a calculation with all the electrons."}, "notes": ["A Bader charge is not an oxidation state: in a salt it's usually smaller, and in an alloy it also counts how the atoms share the space.", "Our own script averages the atoms' charges, and gives any maximum of the density on a bond between two like atoms of a non-metal or metalloid to those atoms.", "The remaining notes are on the crystal's structure and ground state.", "The gap of a halide in r²SCAN+rVV10 is typically 25 to 35% too narrow, by our tests."], "values": {"mean_charges_e": {"Cs": 0.89, "Be": 1.72, "Ga": 0.79, "Cl": -0.85}, "mean_basin_volumes_Å3": {"Cs": 38.1, "Be": 2.1, "Ga": 24.1, "Cl": 35.1}}, "structure": {"cell": {"a": 10.697, "b": 13.221, "c": 9.019, "beta": 110.41}, "sites": [["Cs", "4e", 0, 0.1527, 0.25], ["Be", "8f", 0.2454, 0.386, 0.29], ["Ga", "4e", 0, 0.5718, 0.25], ["Cl", "8f", 0.0801, 0.3924, 0.1124], ["Cl", "8f", 0.1623, 0.2392, 0.6548], ["Cl", "8f", 0.1979, 0.0053, 0.0821]], "relaxed_in": "r²SCAN+rVV10", "starting_structure": "a calculated one from the Alexandria database"}, "ground_state": {"method": "r²SCAN+rVV10", "program": "our DFT code", "energy_above_hull_meV_per_atom": 123, "magnetic_order": "none"}, "notes_on_the_results": {"notes": ["The basins leave out 7% of the cell, where the density is under 0.001 electrons per bohr³."]}, "run_times": {"this_property": ["Our DFT code, r²SCAN+rVV10 single point with Bader charges (20 atoms, 84 k-points): 28 s on 16 vCPUs (Intel Xeon)."]}}